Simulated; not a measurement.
{"formula": "LiMn(CO3)2", "space_group": "P-1", "property": "band gap", "method": {"name": "HSE06, without phonons or spin–orbit coupling", "program": "dft", "known_error": "In our tests on 44 magnetic insulators of 3d metals, HSE06 missed the measured gap, mostly an edge of absorption, by 0.7 eV on average, and was usually too wide."}, "notes": ["Whether the gap is direct is judged in the zone of the magnetic cell, which is twice as large as the crystal's primitive cell and folds its bands.", "Excitations within a partly filled d shell can absorb light far below this gap.", "The remaining notes are on the crystal's structure and ground state.", "r²SCAN+U can choose the wrong magnetic order, or give one to a crystal that really has none."], "values": {"band_gap_eV": 2.98, "gap_type": "indirect", "least_direct_gap_eV": 3.05, "sizes_of_the_largest_moments_within_atomic_spheres_μB": {"Mn": 3.42}}, "structure": {"cell": {"a": 4.531, "b": 4.646, "c": 5.608, "alpha": 68.12, "beta": 66.43, "gamma": 61.99}, "sites": [["Li", "1a", 0, 0, 0], ["Mn", "1h", 0.5, 0.5, 0.5], ["C", "2i", 0.2308, 0.2534, 0.2639], ["O", "2i", 0.0505, 0.4784, 0.7294], ["O", "2i", 0.2426, 0.9847, 0.2483], ["O", "2i", 0.4931, 0.73, 0.7327]], "relaxed_in": "r²SCAN+U (U = 1.7 eV on Mn)", "starting_structure": "a calculated one from the Materials Project"}, "ground_state": {"method": "r²SCAN+U", "program": "dft", "energy_above_hull_meV_per_atom": 0, "band_gap_eV": 1.48, "magnetic_order": "antiferromagnetic"}, "run_times": {"this_property": ["HSE06 single point with band energies (20 atoms, 48 k-points, bands at 8 k-points, spin-polarised): 37 s on 16 vCPUs (AMD EPYC)."]}}